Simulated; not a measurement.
{"formula": "SrSbS3", "space_group": "C2/m", "property": "band gap under pressure", "method": {"name": "r²SCAN+rVV10, from cells of slightly less and more volume with the shape and atoms relaxed, at 0 K", "program": "dft", "known_error": "In our tests of r²SCAN on nine mostly stiff crystals without moments, the gap's dE/d ln V was on average 1.0 eV from the measured one and its dE/dP 7 meV per GPa, though a soft crystal's error per GPa can be many times that."}, "notes": ["The slopes leave out spin–orbit coupling, which can change them.", "The remaining notes are on the crystal's structure and ground state.", "Without spin–orbit coupling, a narrow gap in r²SCAN+rVV10 of a compound of Sb, Te, Hg or Tl can be too wide as well as too narrow."], "caution": "Some of these results are doubtful; see the notes after them.", "values": {"gap_slope_with_pressure_meV_per_GPa": null, "gap_slope_with_log_volume_eV": null, "least_direct_gap_slope_with_log_volume_eV": null, "hydrostatic_bulk_modulus_GPa": 28.3}, "structure": {"cell": {"a": 14.669, "b": 5.394, "c": 7.348, "beta": 112.32}, "sites": [["Sr", "4i", 0.1149, 0, 0.3232], ["Sb", "4i", 0.341, 0, 0.106], ["S", "4i", 0.1359, 0, 0.9162], ["S", "4i", 0.3333, 0, 0.4289], ["S", "4i", 0.4643, 0, 0.8454]], "relaxed_in": "r²SCAN+rVV10", "starting_structure": "a calculated one from the Alexandria database"}, "ground_state": {"method": "r²SCAN+rVV10", "program": "dft", "energy_above_hull_meV_per_atom": 155, "band_gap_eV": 0.72, "band_gap_with_spin_orbit_eV": 0.68, "magnetic_order": "none"}, "notes_on_the_results": {"notes": ["With 2% less and more volume (steps of 0.02 in ln V), and the shape and atoms relaxed, the pressure changes by +0.62 and −0.52 GPa, which is a bulk modulus of 28.3 GPa. Each 1% of volume changes a by 0.38%, b by 0.03% and c by 0.52%, and the angles too.", "The r²SCAN+rVV10 gap changes by +19 meV when squeezed and by −8 meV when stretched. Those make no single slope. The squeezed side alone gives a dE/d ln V of −0.95 eV and the stretched side −0.38, and neither counts as a result.", "The least direct gap changes by +39 meV when squeezed and by −27 meV when stretched. Those make no single slope. The squeezed side alone gives a dE/d ln V of −1.97 eV and the stretched side −1.35, and neither counts as a result.", "A small strain leads to a lower energy, so the structure may be unstable, and these results are for it with its symmetry kept."]}, "run_times": {"this_property": ["r²SCAN+rVV10 relaxation in a fixed cell, 9 runs (10 atoms, 147 k-points): from 19 s to 35 s (both of those: 5 steps) on 16 vCPUs (Intel Xeon), summing to 3.8 min.", "r²SCAN+rVV10 single point with band energies, 3 runs (10 atoms, 100 k-points, bands at 47 k-points): 8 to 18 s each on 16 vCPUs (Intel Xeon), summing to 41 s.", "Together these used 71 vCPU-minutes."]}}